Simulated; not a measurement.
{"step": "RhCl(PF3)2* → RhCl(PF3)* + PF3*", "covered_by": "C2H5*, 8 in the cell, or 5.1 a nm²", "face": "Rh(111)", "about": "Part of a network of reactions for the thermal atomic layer deposition of Rh on itself. The slab was cut from the crystal at rev-vdW-DF2's lattice (a = 3.811 Å), and is 6.6 Å thick, with its lowest 50% of atoms held. In rev-vdW-DF2's tests of this slab with Cl, CO and an adatom, a finer k-mesh than the energies' moved an energy of adsorption by up to 0.01 eV (0.6%), a wider cell (where the site was the same) by 0.04 eV (2.1%), and more held layers by 0.06 eV (3.0%), where the percentages are of those energies' mean size. The clean slab has no moment in rev-vdW-DF2, but r²SCAN+rVV10 has a magnetic state that is 3 meV an atom lower, which isn't used.", "method": "Plane-wave PAW DFT in our DFT code. rev-vdW-DF2 made the structures and vibrations, from starts that learned potentials proposed, and r²SCAN+rVV10, optB88-vdW and RPBE are single points on those structures. optB88-vdW is close kin to rev-vdW-DF2, so their agreement shows little. RPBE has no dispersion, so it binds large fragments too weakly, to the slab and to each other. A star marks what is adsorbed. Energies are electronic, with no zero-point energy unless they say so. PET-MAD ran with D3 dispersion. The slab is Rh100, with its lowest 50 atoms held, in a cell of 1.57 nm² by 25 Å, with a dipole correction. Its k-mesh is 2×2 shifted for structures and 3×3 for energies, which are extrapolated from a Gaussian smearing of 0.2 eV. Each energy had a search for lower electronic states. rev-vdW-DF2's also tested for a magnet, and the other methods have spin only where it found one. In a bond or a structure the slab's atoms are marked (s) and the layer's (l), and z is from the slab's highest atom under the layer alone. Atoms count as bonded within 1.22 times the sum of their covalent radii plus 0.1 Å, and hollows of different stacking aren't told apart. Wavenumbers are with the slab held still, so by the reduced mass the stretch of a bond to one of its atoms is too low, by up to about half where that atom is much the lighter. The layer is held still too, so the stretch of a heavy atom's bond to one of its light atoms can be several times too low. The layer's copies are spectators, and whatever the equation names is added to them. Every structure has that same count, which stay whole on the slab but are arranged anew, and its energy is taken against the layer alone, as its own search arranged it, which needn't be the lowest way. What is added can squeeze the spectators into the rest of a small cell, which can cost more than on a wide face at this coverage. Only a metal atom that is added, bare or in a complex, may bond to spectators, and not if one of its ligands is their like. Any other bond to one counts as another species, and so as another step. Whether such a layer would form, or last at a process's temperature, isn't tested here. Each reactant and product is at its lowest found, in a cell of its own with the whole layer. But RhCl(PF3)2* was sought by landing the free molecule, so a lower form may lie behind a barrier. A path may pass through such a form, and the values still count from the given one.", "the_layer_alone_in_rev-vdW-DF2": {"copies_by_their_bonds": {"C to 1 Rh": 6, "C to 2 Rh; H to 1 Rh": 2}}, "search": "The learned potential PET-MAD began 18 scans and 40 guesses with the bonds half made, tried tops in 64 further arrangements of the spectators, and refined the lowest. DFT tried 3 of its lowest paths, and a lower one may exist. Moves between sites, of the spectators too, are taken to be faster than the step.", "known_errors": ["Against 15 barriers of small molecules on Ru, Rh, Ir and NiAl, derived from measurements (three are those of functionals that match molecular beams, one of them RPBE), the mean absolute error was 0.41 eV (46% of the mean size) in rev-vdW-DF2, 0.50 (55%) in r²SCAN+rVV10, 0.35 (39%) in optB88-vdW and 0.16 (18%) in RPBE. On average rev-vdW-DF2 put the 7 from the gas 0.56 eV (77%) too low, the 5 splittings on the surface 0.29 eV (31%) too low and the 3 recombinations 0.28 eV (22%) too high. In rev-vdW-DF2, 29 differences between them of over 0.2 eV (0.87 on average) were 58% off, and 86% had the right sign. So rev-vdW-DF2 missed our pass mark (0.2 eV and 25%, with differences under 50% off and 85% right in sign). RPBE met it. Trends between faces are barely tested. No measured case had a halogen, a precursor or a large ligand, or was on Mo or a silicide.", "In all 26 whole reactions that were checked against tabulated enthalpies (of metal halides, carbonyls and RuO₄), all four methods put the way from the gaseous precursor to the film too far uphill, by a mean 1.6 to 1.9 eV a molecule (47% to 57% of the mean size). Their spread doesn't show this error, and how it's shared among the steps is unknown.", "That check is of clean faces. Among spectators only two values were checked, water's binding among O on Ru and CO's barrier to burning among O on Rh (with 0.44 of a layer, against the measured 0.5), and the mean absolute error was 0.18 eV (20% of the mean size) in rev-vdW-DF2, 0.33 (37%) in r²SCAN+rVV10, 0.18 (21%) in optB88-vdW and 0.27 (30%) in RPBE. These are too few for a pass.", "A lower arrangement may exist. A fragment that is no step's reactant has seldom had such a start.", "Of 161 random states and tops on covered faces, a search twice as long from another seed found one lower by over 0.1 eV for 29 (18%), by 1.12 eV at most, and only a higher one for 25. It found one for 1 of the 2 that had none.", "In 14 random cases with no spin in the narrower cells, VASP's r²SCAN+rVV10 gave the saddles' heights over their two ends within 0.008 eV of this program's on average (1.0% of their mean size), and 0.04 eV at worst."], "outcome": "The top is a saddle that was converged on DFT's forces, with a negative curvature along its mode. DFT relaxations from its two sides gave the structures before and after it. Those could stop at 0.05 eV/Å, so either may be a shelf and no true minimum.", "top_above_the_reactants_eV": {"covered": {"rev-vdW-DF2": 0.19, "r²SCAN+rVV10": 0.14, "optB88-vdW": 0.24}, "clean": {"rev-vdW-DF2": 0.13, "r²SCAN+rVV10": 0.19, "optB88-vdW": 0.13, "RPBE": 0.08}}, "top_above_the_free_molecule_eV": {"covered": {"rev-vdW-DF2": -1.65, "r²SCAN+rVV10": -2.1, "optB88-vdW": -1.7, "RPBE": 1.43, "range": "3.53 eV, 205% of their mean size (0.45 eV without RPBE)", "signs": "differ, but only by RPBE's"}, "clean": {"rev-vdW-DF2": -3.2, "r²SCAN+rVV10": -3.67, "optB88-vdW": -3.27, "RPBE": -1.4}}, "rise_of_the_top_from_the_clean_face_eV": {"rev-vdW-DF2": 1.55, "r²SCAN+rVV10": 1.58, "optB88-vdW": 1.57, "RPBE": 2.83, "range": "1.28 eV, 68% of their mean size (0.03 eV without RPBE)", "signs": "agree"}, "entrance": {"about": "A rough estimate of what it costs to get through the layer. PET-MAD pressed the molecule through the layer onto the slab and lifted it off in several ways, and DFT relaxed only the highest point of the lowest one or two, with the height of its centre held and springs that keep its bonds from stretching far, which can raise it. A point whose layer then moved by over 0.8 Å is passed over, so the easiest way in may be lower. It lay 5.2 Å from the slab. That is no saddle, it includes any rearranging of the layer, and the factor has no entropy. The layer moved by up to 0.6 Å in that relaxation, so a point further in may lie higher.", "above_the_free_molecule_eV": {"rev-vdW-DF2": 0.35, "r²SCAN+rVV10": 0.28, "optB88-vdW": 0.27, "RPBE": 1.12, "range": "0.85 eV, 168% of their mean size (0.08 eV without RPBE)", "signs": "agree"}, "°C": [200, 300, 400], "log10_Boltzmann_factor": {"rev-vdW-DF2": [-3.8, -3.1, -2.7], "r²SCAN+rVV10": [-3.0, -2.5, -2.1], "optB88-vdW": [-2.9, -2.4, -2.1], "RPBE": [-11.9, -9.8, -8.4], "range": [9.0, 7.4, 6.3], "range_without_RPBE": [0.9, 0.7, 0.6]}}, "rates": {"about": "By transition-state theory, at kT/h over the highest in free energy of the top and the two sides, with no tunnelling, diffusion or count of equivalent paths. Where two fragments meet, a constant is per site, and is to be multiplied by both coverages. The adsorbate's atoms vibrate harmonically on a rigid slab, with imaginary modes and those under 50 cm⁻¹ raised to that, which understates the entropy of what is loosely bound. They leave out the layer's own vibrations and the entropy of its arrangements. The products apart have no energy here, so no rise to them is counted.", "°C": [200, 300, 400], "forward": {"rev-vdW-DF2_zero_point_change_to_the_top_eV": -0.02, "rev-vdW-DF2_prefactor_over_the_top_at_300_°C_per_s": "2.6e+12", "log10_rate_constant_per_s": {"rev-vdW-DF2": [10.6, 11.0, 11.2], "r²SCAN+rVV10": [11.1, 11.4, 11.6], "optB88-vdW": [10.1, 10.5, 10.8], "RPBE": [8.6, 9.3, 9.8], "range": [2.5, 2.1, 1.8], "range_without_RPBE": [1.0, 0.9, 0.8]}}, "from_the_gas": {"about": "Of an ideal gas that is trapped at every collision, and then either leaves or takes this step, on 15 sites a nm². It assumes a free way to where the path begins, which may be a ready hole in the layer, so the real chance may be orders of magnitude lower, as by the entrance's factor.", "collisions_per_site_and_s_at_10_Pa": [4600.0, 4100.0, 3800.0], "log10_chance_per_collision_if_the_way_in_is_free": {"rev-vdW-DF2": [0.0, 0.0, 0.0], "r²SCAN+rVV10": [0.0, 0.0, 0.0], "optB88-vdW": [0.0, 0.0, 0.0], "RPBE": [-22.2, -19.4, -17.4], "range": [22.2, 19.4, 17.4], "range_without_RPBE": [0.0, 0.0, 0.0]}}}, "in_rev-vdW-DF2": {"apart": {"RhCl(PF3)2*": "Rh to 3 Rh; Cl to 1 Rh"}, "along_the_path": {"before": {"eV_against_the_top_on_the_structures_mesh": -0.23, "parting_Rh1–P8_Å": 2.3, "bonded": "Rh to 3 Rh; Cl to 2 Rh; P to 1 Rh"}, "top": {"eV_against_the_top_on_the_structures_mesh": 0.0, "parting_Rh1–P8_Å": 2.84, "bonded": "Rh to 3 Rh; Cl to 1 Rh; P to 1 Rh"}, "after": {"eV_against_the_top_on_the_structures_mesh": -0.09, "parting_Rh1–P8_Å": 3.42, "bonded": "Rh to 3 Rh; Cl to 1 Rh; P to 1 Rh"}}, "at_the_top": {"bonds_to_the_slab_Å": {"Rh1–Rh(s)": [2.56, 2.68, 2.79], "Cl2–Rh(s)": [2.36], "P8–Rh(s)": [2.17]}, "own_bonds_Å": {"Rh1–Cl2": 2.44, "Rh1–P4": 2.19, "F3–P4": 1.59, "P4–F5": 1.6, "P4–F6": 1.59, "Rh1–P8": 2.84, "F7–P8": 1.62, "P8–F9": 1.6, "P8–F10": 1.6}, "bader_charge_e": -0.53, "bader_charges_e": {"Rh1": 0.04, "Cl2": -0.39, "F3": -0.8, "P4": 2.35, "F5": -0.8, "F6": -0.79, "F7": -0.81, "P8": 2.27, "F9": -0.8, "F10": -0.81}, "work_function_eV": {"the_layer_alone": 4.28, "with_it": 4.8}, "wavenumbers_cm-1": "81i 42 51 69 79 92 97 107 119 128 161 184 187 195 200 217 231 252 289 348 350 399 482 499 666 740 765 773 785 806", "to_the_nearest_spectators_Å": ["F7–H(l) 2.11", "F7–H(l) 2.26", "Rh1–H(l) 2.41"], "structure_Å": "Rh1 0.00 0.00 1.98; Cl2 2.40 0.46 2.08; F3 1.30 -0.74 4.83; P4 -0.01 -0.95 3.95; F5 -0.14 -2.52 4.20; F6 -1.05 -0.51 5.07; F7 -4.07 1.55 2.81; P8 -2.66 0.97 2.26; F9 -1.84 1.81 3.36; F10 -2.94 -0.39 3.05; Rh(s) -1.24 -1.08 -0.14; Rh(s) 1.44 -1.09 -0.14; Rh(s) 0.12 1.28 -0.23; Rh(s) 2.82 1.25 -0.10; Rh(s) -2.56 1.26 0.11; H(l) -4.72 3.51 2.37; H(l) -6.15 1.63 1.92; H(l) 0.49 2.36 2.11"}}, "notes": ["In RPBE the reactant lies above the free molecule at this structure, so barriers and rates from that state mean little there."], "doubts": ["Some of these results are doubtful; see the notes after them."], "notes_on_the_results": {"doubts": ["On PET-MAD 12 of 64 starts of RhCl(PF3)2* on the clean face broke up, so it may split as it lands. Its state is only the lowest that stayed whole."]}, "run_times": ["a search for a fragment's layers with the learned potential PET-MAD (212 atoms): 8,177 s on 16 vCPUs (AMD EPYC).", "anneals by molecular dynamics, and relaxations with a learned potential, and not DFT (156 atoms): 129 s on one shared H100.", "relaxations with a learned potential, and not DFT (156 atoms): 2 s on one shared H100.", "rev-vdW-DF2 relaxation of a slab in our DFT code, 4 runs (156 atoms): 274 to 561 s each on 16 vCPUs (AMD EPYC).", "rev-vdW-DF2 single point on a slab in our DFT code, with a search for lower electronic states, 3 runs (156 to 166 atoms): 57 to 1,534 s each on 16 vCPUs (AMD EPYC).", "a search for a fragment's poses with the learned potential PET-MAD (110 atoms): 782 s on 16 vCPUs (AMD EPYC).", "a search for a step's saddles with the learned potential PET-MAD, 2 runs (110 to 166 atoms): 2,114 to 4,579 s each on 16 vCPUs (AMD EPYC).", "a search for a fragment's poses among spectators with the learned potential PET-MAD (166 atoms): 2,506 s on 16 vCPUs (AMD EPYC).", "rev-vdW-DF2 search for a saddle and its ends in our DFT code, with the learned potential PET-MAD choosing the steps, 2 runs (166 atoms): 957 to 1,908 s each on 16 vCPUs (AMD EPYC, Intel Xeon).", "r²SCAN+rVV10 single point on a slab in our DFT code, with a search for lower electronic states, 2 runs (156 to 166 atoms): 460 to 515 s each on 16 vCPUs (AMD EPYC).", "optB88-vdW single point on a slab in our DFT code, with a search for lower electronic states, 2 runs (156 to 166 atoms): 177 to 185 s each on 16 vCPUs (AMD EPYC).", "RPBE single point on a slab in our DFT code, with a search for lower electronic states, 2 runs (156 to 166 atoms): 130 to 142 s each on 16 vCPUs (AMD EPYC).", "rev-vdW-DF2 force constants of an adsorbate by finite differences in our DFT code, 2 runs (166 atoms): 1,005 to 1,052 s each on 16 vCPUs (AMD EPYC)."]}